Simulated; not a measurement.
{"what": "Modifying a surface, as before an etch: added HF, on a rearranged form of amorphous SiO₂ with F", "coverage": "6 HF molecules in the cell, which is 4.1 per nm²", "series": "The coverage changes, through 1, 2, 4, 6 and 8 in the cell.", "method": "Plane-wave PAW DFT in our DFT code, with a smooth cutoff centred on 570 eV, a Γ-centred 2×2 mesh, a dipole correction, and Gaussian smearing of 0.02 eV, extrapolated to zero. Slabs and gases were relaxed in r²SCAN+rVV10. RPBE, rev-vdW-DF2 and HSE06 are single points on the r²SCAN+rVV10 structures and lattice, and of those only rev-vdW-DF2 has dispersion. The cell keeps the untreated lattice, so a modified layer can be strained. Energies have no zero-point, thermal or spin–orbit terms, and none is a barrier. Each slab's energy had a search for lower electronic states, spin-polarised ones included (a lighter one in HSE06). Each gas is the lowest of a few shapes, in each functional's own lowest spin, which needn't be the measured ground state.", "starting_surface": "F₆H₆O₅₄Si₂₉, over 145.1 Å². The slab was cut from a glass that the learned potential PET-MAD-S 1.6 quenched from the melt, and that r²SCAN+rVV10 relaxed to zero stress. Its lower part is held, and the cut bonds there are capped with H or OH. That potential chose which silanols to condense, and annealed the top, and r²SCAN+rVV10 then chose among several forms. F took the place of every silanol's OH, and one Si bears two. This is one patch of 1.5 nm² of one glass, whose sites differ from each other and from other patches'. It has strained small rings, and hollows about 5 Å deep. Its highest filled level lies at its back. All that, and any count in its name, describes the surface as it was first made. A further search with nothing added, on learned potentials and then in DFT, found a rearranged form, which is the start here. Its energy against the first, in eV a cell, is -1.61 in r²SCAN+rVV10, -1.81 in RPBE and -1.60 in rev-vdW-DF2. Back bonds broken: 3 Si–O. New ones: 3 Si–O. Atoms other than H, N, O, S and halogens that lie over 1.2 Å from the first places that they best match: 5 Si (up to 2.1 Å). Its top, from which heights count, lies 0.7 Å above the first form's. A real surface needn't have this form.", "search": "Basin hopping with short anneals, on the learned potentials PET-MAD-XS and PET-MAD-S (1.6), which have no spin, tried 7,393 structures, with the added atoms on the surface, in its bonds and beneath it. From the lowest, 200 more were tried on another learned potential. The lowest from a search that began on the surface as it was first made was a start and a candidate too. The lowest structures at a neighbouring coverage (after a further search) were also tried here, first on a learned potential. The structure shown was missed by this coverage's own search, and found by a further search from a neighbouring coverage's lowest. The surface's own atoms could move, but none was added or lost. A structure didn't count if a molecule had come off (but for a hydride that hydrogen bonds hold), if two like added atoms had bonded, if one lay among the held atoms, or if it stood over 6 Å above the starting top. DFT calculated 26 of them and relaxed 23, with PET-MAD-S choosing the optimiser's steps. The lowest in this cell needn't be the real surface's form, nor one that it can reach.", "known_errors": "This surface's values haven't been checked against measurements. On elemental metals, r²SCAN+rVV10 overbound 14 measured adatoms by a mean 12% of their bonds (0.41 eV), and RPBE erred by 5%. Against nine measured enthalpies of reactions among main-group gases, the bare electronic energies were off by a mean 2% (0.16 eV) in r²SCAN+rVV10, 8% in RPBE, 5% in rev-vdW-DF2 and 2% in HSE06. Against four of tungsten's fluorides, which also lack spin–orbit coupling, r²SCAN+rVV10 overbound by a mean 7% (0.9 eV). Removal energies haven't been checked against measurements, and aren't etch rates. They can jump by several eV between coverages, with how well the hole heals. Of about 1,600 whose remaining atoms another calculation also reached, a fifth were over 10% lower with the rest in its lowest known form. RPBE's removal energies can be far below the others'. In one test each on Si, TiN and HfO₂, relaxing the slabs in RPBE at its own volume raised them by 1, 5 and 19% (up to 0.65 eV), which closed under a fifth of that difference. A second search, twice as hard and from another seed, ended over 0.05 eV a cell above or below the first in 3 of 78 plain overlayers, and in 33 of 76 rebuilt layers. Those 33 differed by a median 3% of the mean reaction energy (0.04 eV), and four by over 10%. On the same structures and one k-point, VASP differed from our DFT code by a mean 0.7% in both 173 reaction energies (0.01 eV) and 100 removal energies (0.03 eV). Lower structures can still have been missed. A rebuilt layer's shift of levels depends on the structure that its search ended in, which all the methods share. In 76 such layers a second search moved it by a mean 22% (0.24 eV) in r²SCAN+rVV10, and by up to 2 eV, with a change of sign. It moved 78 plain overlayers' shifts by a mean 4%, and seven of those by 0.05 to 0.5 eV.", "lowest_structure_in_r²SCAN+rVV10": "Back bonds broken in the cell: 8. Added atoms that lie beneath a neighbour, other than H on N, O or a halogen: 1. Atoms other than H, N, O, S and halogens that lie over 1.2 Å from the starting places that they best match: 3 Si (up to 2.7 Å; 1 lifted by over 1.5 Å, and at most 1.8). Still whole: 0 of the 6 HF. New bonds among the surface's own atoms: 2 Si–O. Formed, and still on the surface: 1 H₂O.", "reaction_energies_eV (negative is downhill)": [{"reaction": "HF(g) → HF(surface, split or whole)", "mean_from_the_starting_surface": {"r²SCAN+rVV10": -0.77, "RPBE": -0.56, "rev-vdW-DF2": -0.71, "HSE06": -0.62}, "methods_on_its_sign": "they agree", "mean_from_4_to_6_in_the_cell": {"r²SCAN+rVV10": -0.72, "RPBE": -0.66, "rev-vdW-DF2": -0.75, "HSE06": -0.63}}], "taking_off_an_atom": {"about": "The energy to take one atom of the surface into the gas, alone or with ligands from within 5 Å. PET-MAD-S ranked up to 12 unlike atoms that have enough within that reach, mostly with only their own and the nearest others, and DFT relaxed what the easiest of those left behind. That had no further search, so each value is an upper bound on its reaction's energy in this cell. A lone atom was taken from a modified site. Bonds and moves are net changes, since a like atom can drop into the hole. Only these products were tried.", "from_this_surface": [{"leaves_as": "SiF₄(g)", "its_unpaired_electrons_in_r²SCAN+rVV10": 0, "energy_eV": {"r²SCAN+rVV10": 1.88, "RPBE": 1.19, "rev-vdW-DF2": 1.74, "HSE06": 1.52}, "methods_on_the_sign": "they agree", "bonds_cut": {"Si–F": 2, "Si–O": 2}, "net_bonds_gained_by_the_rest": {"Si–O": 2}, "its_ligands": "It had 2 of its 4 ligands, and took 2 from other atoms.", "atoms_tried": 5, "largest_move_of_the_rest_Å": 2.04, "with_the_rest_in_its_lowest_known_form": {"about": "Another calculation reached a lower structure of the remaining atoms, by taking SiF₄ off the surface with added HF (6 in the cell), in another structure of that surface. Getting there from this one may take several hops, which weren't calculated.", "energy_eV": {"r²SCAN+rVV10": 1.09, "RPBE": 0.62, "rev-vdW-DF2": 1.06, "HSE06": 0.79}}}, {"leaves_as": "H₂O(g)", "its_unpaired_electrons_in_r²SCAN+rVV10": 0, "energy_eV": {"r²SCAN+rVV10": 0.82, "RPBE": 0.41, "rev-vdW-DF2": 0.78, "HSE06": 0.62}, "methods_on_the_sign": "they agree", "its_ligands": "It had 2 of its 2 ligands already.", "atoms_tried": 5, "largest_move_of_the_rest_Å": 1.47}]}, "the_modified_layer": {"about": "All in r²SCAN+rVV10, as means over each group. For the surface's own atoms, two numbers are the values before and after the modification. Bonds are judged by distance. A back bond joins two of the starting surface's atoms, other than H and terminal groups, and counts as broken once it's 25% longer or another atom has gone into it. ICOHP (more negative for a stronger covalent bond, and not a bond energy) and the bond order ICOBI come from our DFT code's own, still provisional projection, and compare only between bonds of the same elements. Bader's charges are left out where their basins are in doubt. Löwdin's depend on the projection, and show only trends.", "added_atoms": [{"atoms": "5 F, bonded to 1 Si", "height_over_those_Å": 0.79, "Bader_charge_e": -0.86, "Löwdin_charge_e": -0.47, "F–Si": {"length_Å": 1.57, "ICOHP_eV": -9.12, "ICOBI": 0.68}}, {"atoms": "1 F, bonded to 1 Si, with at least one of those over 0.6 Å above it", "height_over_those_Å": -0.89, "Bader_charge_e": -0.86, "Löwdin_charge_e": -0.47, "F–Si": {"length_Å": 1.565, "ICOHP_eV": -9.2, "ICOBI": 0.7}}, {"atoms": "6 H, bonded to 1 O", "height_over_those_Å": 0.06, "Bader_charge_e": 0.65, "Löwdin_charge_e": 0.42, "H–O": {"length_Å": 0.977, "ICOHP_eV": -9.25, "ICOBI": 0.74}}], "lowest_and_highest_added_atom_over_the_starting_top_Å": [-3.48, 0.17], "mean_distance_to_the_nearest_like_added_atom_Å": {"F": 4.04, "H": 2.1}, "the_surface's_atoms": [{"atoms": "3 O, bonded to 1 H of the added atoms", "rise_Å": -0.24, "Bader_charge_e": [-1.68, -1.48], "change_of_Löwdin_charge_e": 0.06, "back_bonds_an_atom": {"before": 2.0, "kept": 0.7, "broken": 1.3, "new": {"Si": 0.3}}, "kept_back_bonds": {"to": "Si", "length_Å": [1.614, 1.604], "ICOHP_eV": [-9.01, -9.47], "ICOBI": [0.752, 0.838]}}, {"atoms": "1 lifted O, bonded to 1 H of the added atoms", "rise_Å": 1.61, "Bader_charge_e": [-1.68, -1.49], "change_of_Löwdin_charge_e": 0.06, "back_bonds_an_atom": {"before": 2.0, "kept": 1.0, "broken": 1.0}, "kept_back_bonds": {"to": "Si", "length_Å": [1.602, 1.613], "ICOHP_eV": [-9.21, -9.2], "ICOBI": [0.776, 0.806]}}, {"atoms": "1 O, bonded to 2 H of the added atoms", "rise_Å": 1.07, "Bader_charge_e": [-1.68, -1.21], "change_of_Löwdin_charge_e": 0.15, "back_bonds_an_atom": {"before": 2.0, "kept": 0.0, "broken": 2.0}}, {"atoms": "3 Si, bonded to 1 F of the added atoms", "rise_Å": 0.25, "Bader_charge_e": [3.37, 3.38], "change_of_Löwdin_charge_e": 0.05, "back_bonds_an_atom": {"before": 3.0, "kept": 1.7, "broken": 1.3, "new": {"O": 0.3}}, "kept_back_bonds": {"to": "O", "length_Å": [1.612, 1.603], "ICOHP_eV": [-9.04, -9.22], "ICOBI": [0.756, 0.781]}}, {"atoms": "1 lifted Si, bonded to 1 F of the added atoms", "rise_Å": 1.82, "Bader_charge_e": [3.37, 3.37], "change_of_Löwdin_charge_e": 0.06, "back_bonds_an_atom": {"before": 3.0, "kept": 2.0, "broken": 1.0}, "kept_back_bonds": {"to": "O", "length_Å": [1.605, 1.613], "ICOHP_eV": [-9.15, -9.06], "ICOBI": [0.771, 0.778]}}, {"atoms": "1 Si, bonded to 2 F of the added atoms", "rise_Å": -0.55, "Bader_charge_e": [3.37, 3.39], "change_of_Löwdin_charge_e": 0.13, "back_bonds_an_atom": {"before": 3.0, "kept": 1.0, "broken": 2.0}, "kept_back_bonds": {"to": "O", "length_Å": [1.631, 1.589], "ICOHP_eV": [-8.7, -9.42], "ICOBI": [0.738, 0.8]}}], "broken_back_bonds_in_the_cell": 8, "held_by_hydrogen_bonds_alone": {"H₂O": 1}}, "levels_eV": {"about": "The edges are the highest filled and lowest empty levels on the mesh, from the vacuum over the top face. The whole slab's are often states of its untreated back, so the upper half's take only levels with a third or more of their weight above about the starting slab's middle, and can jump by 1 eV or more as a level crosses that share. They are a thin slab's, which may be surface states, and aren't the bulk's ionisation energy or electron affinity.", "edges": {"r²SCAN+rVV10": {"before": {"whole_slab": [-9.01, -2.43], "upper_half": [-9.15, -2.43]}, "after": {"whole_slab": [-8.91, -2.48], "upper_half": [-8.91, -2.48]}}, "HSE06": {"before": {"whole_slab": [-9.98, -2.27], "upper_half": [-10.05, -1.92]}, "after": {"whole_slab": [-9.93, -2.27], "upper_half": [-9.93, -2.27]}}}, "rise_of_the_vacuum_level_over_the_held_atoms'_potential": {"r²SCAN+rVV10": -0.03, "RPBE": -0.03, "rev-vdW-DF2": -0.03, "HSE06": -0.03}}, "other_structures": {"others_that_r²SCAN+rVV10_relaxed_to_within_0.01_to_0.2_eV_a_cell": 6, "some_with_other_sites_or_bonds (which needn't be the next lowest)": [{"r²SCAN+rVV10_energy_above_this_one_eV_a_cell": 0.12, "added_atoms": "5 H bonded to 1 O; 3 F bonded to 1 Si; 2 F bonded to 1 Si, with at least one of those over 0.6 Å above it; 1 F bonded to 1 H; 1 H bonded to 1 F. Broken bonds of the surface's own: 6. New ones: 1."}, {"r²SCAN+rVV10_energy_above_this_one_eV_a_cell": 0.48, "added_atoms": "5 F bonded to 1 Si; 3 H bonded to 1 F; 3 H bonded to 1 O; 1 F bonded to 1 H. Broken bonds of the surface's own: 7. New ones: 4."}, {"r²SCAN+rVV10_energy_above_this_one_eV_a_cell": 1.7, "added_atoms": "5 F bonded to 1 H; 5 H bonded to 1 F; 1 F bonded to 1 Si; 1 H bonded to 1 O. Broken bonds of the surface's own: 0."}]}, "structure": {"about": "Relaxed in r²SCAN+rVV10, in Cartesian Å, and without its 38 deepest atoms.", "cell": [[12.048, 0.0, 0.0], [-0.184, 12.041, 0.0], [0.0, 0.0, 30.0]], "added": ["F 8.76 7.34 12.88", "F 0.79 6.50 12.71", "F 3.17 11.97 12.63", "H 4.63 8.86 12.39", "H 2.54 9.03 12.01", "H 5.73 6.99 11.73", "H 6.54 8.26 11.34", "F 8.75 0.40 11.05", "F 6.04 4.94 11.04", "H 8.57 9.69 10.42", "H 0.77 9.18 10.18", "F 4.38 4.32 9.23"], "others": ["F 5.59 11.57 13.31", "O 3.99 9.55 12.74", "Si 4.43 11.06 12.40", "F 10.63 8.98 12.29", "F 3.18 6.37 11.90", "F 11.13 0.84 11.79", "Si 9.49 8.07 11.70", "Si 1.76 6.98 11.57", "O 5.66 7.94 11.55", "O 1.84 8.58 11.49", "F 5.00 2.62 11.02", "O 8.34 8.93 10.97", "O 4.93 11.18 10.87", "O 10.17 6.98 10.74", "Si 10.24 0.49 10.56", "F 10.04 4.45 10.26", "O 1.23 6.40 10.19", "Si 5.55 3.77 10.12", "O 10.45 11.08 9.98", "Si 9.99 5.87 9.59", "O 10.42 1.64 9.47", "O 0.19 9.19 9.39", "Si 4.43 10.95 9.36", "O 6.75 3.25 9.22", "O 3.05 11.77 9.17", "O 4.33 9.36 9.02", "O 8.50 5.99 8.93", "Si 11.52 10.52 8.87", "Si 0.82 6.01 8.69", "O 11.24 5.98 8.57", "O 0.48 11.75 8.56", "O 6.53 7.85 8.51", "O 1.47 4.55 8.41", "O 5.54 11.51 8.34", "O 7.74 0.96 8.26", "O 1.97 1.92 8.19", "Si 2.10 0.30 8.16", "O 8.10 10.47 8.13", "Si 7.48 2.53 7.98", "Si 10.30 2.22 7.97", "Si 5.10 8.40 7.95", "Si 7.85 7.09 7.94", "O 8.97 3.15 7.82", "O 9.08 8.11 7.73", "Si 7.00 11.60 7.71", "O 4.15 7.11 7.67", "O 1.47 7.04 7.61", "O 11.63 3.02 7.57", "Si 1.19 3.20 7.56", "O 10.69 10.15 7.53", "Si 9.20 9.63 7.24", "O 10.18 0.99 6.91", "Si 2.82 7.09 6.72", "O 2.31 11.82 6.69", "O 6.54 2.61 6.67", "O 5.33 9.28 6.56", "O 7.40 6.46 6.53"]}, "beyond_DFT": {"method": "The RPA is exact exchange and the random-phase approximation's correlation on PBEsol's orbitals, in our DFT code, as single points without spin on the r²SCAN+rVV10 structures, and rSE adds renormalised single excitations. The slabs have one shifted k-point, or 2×2 where that needed a large correction, and 10 Å or more of vacuum, and the response a cutoff of 200 eV, with our DFT code's own corrections for the mesh and that cutoff. A 2×2 mesh moved three such energies by at most 2%, and six with large corrections by 1 to 22% (about 0.02 eV at most). 400 eV moved three on Si(100) by about 1%. These values haven't been checked against measurements.", "k_mesh": "1×1", "reaction": "HF(g) → HF(surface, split or whole)", "mean_from_the_starting_surface_eV": {"RPA": -0.64, "RPA+rSE": -0.74}}, "run_times": ["r²SCAN+rVV10 relaxation of the starting surface in our DFT code, with other functionals' single points, 2 runs (95 atoms): 427 to 536 s each on 16 vCPUs (AMD EPYC).", "r²SCAN+rVV10 relaxations of a gas in our DFT code, with other functionals' single points, 3 runs (2 to 5 atoms): 69 to 1,851 s each on 8 vCPUs (AMD EPYC).", "relaxations with the treatment undone, on the learned potential PET-MAD-S (1.6): 31 s on 16 vCPUs (AMD EPYC).", "HSE06 single points in our DFT code, from r²SCAN+rVV10's states (95 atoms): 1,355 s on 32 vCPUs (AMD EPYC 9755).", "basin hopping on the learned potentials PET-MAD-XS and PET-MAD-S (1.6), 4 runs (107 atoms): 2,206 to 5,366 s each on 16 vCPUs (AMD EPYC, Intel Xeon).", "random changes to structures, with no calculation: 8 s on 4 vCPUs (AMD EPYC).", "relaxations with a learned potential, and not DFT, 2 runs (107 atoms): 4 to 59 s each on one shared H100.", "r²SCAN+rVV10 relaxations of a coverage's candidates in our DFT code, with other functionals' single points, 2 runs (107 atoms): 765 to 5,575 s each on 16 vCPUs (AMD EPYC, Intel Xeon).", "r²SCAN+rVV10 relaxations of the surfaces that products leave behind, in our DFT code, with other functionals' single points (104 atoms): 1,080 s on 16 vCPUs (AMD EPYC).", "HSE06 single points in our DFT code, from r²SCAN+rVV10's states (107 atoms): 71 s on one H100.", "the RPA on PBEsol's orbitals, in our DFT code, 2 runs (95 to 107 atoms): 63 to 69 s each on one H100.", "the RPA on PBEsol's orbitals, in our DFT code (2 atoms): 10 s on one H200."]}